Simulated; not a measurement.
{"formula": "C24H20CuN14O6", "space_group": "P-1", "property": "magnetic ground state among collinear orders", "method": {"name": "r²SCAN+rVV10", "program": "dft", "known_error": "On insulators without a U in our tests, it told rightly whether a magnet has a net moment or is an antiferromagnet in 124 of 135, missed measured ordered moments by 0.4 μB on average, and gave an order to 9 of 22 that really have none. Its competing phases and elements may have used any of our builds. Put on one zero, their energies agreed within 0.13 meV per atom in nine of ten, but about one magnetic run in fifty ended in another state."}, "notes": ["The moments are spins alone, and a site's is that within a sphere whose radius is about 0.4 of its atom's shortest bond.", "A label such as N4 counts that element's sites, in the structure's order.", "Without a U, the gap in r²SCAN+rVV10 of a compound with moments on an open d shell can be several times too narrow."], "caution": "Some of these results are doubtful; see the notes after them.", "structure": {"cell": {"a": 6.675, "b": 9.216, "c": 10.646, "alpha": 89.92, "beta": 98.58, "gamma": 105.1}, "sites": [["Cu", "1a", 0, 0, 0], ["C", "2i", 0.0207, 0.2114, 0.19], ["C", "2i", 0.2181, 0.271, 0.1449], ["C", "2i", 0.2501, 0.8474, 0.7116], ["C", "2i", 0.2538, 0.0704, 0.4264], ["C", "2i", 0.3048, 0.19, 0.5152], ["C", "2i", 0.3697, 0.3999, 0.1933], ["C", "2i", 0.4052, 0.8386, 0.6314], ["C", "2i", 0.4003, 0.0551, 0.3514], ["C", "2i", 0.4078, 0.6576, 0.9452], ["C", "2i", 0.4313, 0.2162, 0.0091], ["C", "2i", 0.4397, 0.5647, 0.852], ["C", "2i", 0.497, 0.7105, 0.4749], ["O", "2i", 0.0197, 0.2508, 0.7349], ["O", "2i", 0.0459, 0.5902, 0.1368], ["O", "2i", 0.1685, 0.8299, 0.1162], ["N", "2i", 0.0107, 0.3989, 0.3495], ["N", "2i", 0.0643, 0.7236, 0.1735], ["N", "2i", 0.0694, 0.7373, 0.72], ["N", "2i", 0.1007, 0.9225, 0.8539], ["N", "2i", 0.2482, 0.1807, 0.0532], ["N", "2i", 0.2674, 0.9605, 0.7929], ["N", "2i", 0.3533, 0.7233, 0.5455], ["H", "2i", -0.0089, 0.5173, 0.7146], ["H", "2i", 0.094, 0.6016, 0.5889], ["H", "2i", 0.1014, -0.0109, 0.413], ["H", "2i", 0.1959, 0.2074, 0.5759], ["H", "2i", 0.2628, 0.6332, 0.9848], ["H", "2i", 0.3175, 0.4652, 0.8151], ["H", "2i", 0.3366, 0.4684, 0.2653], ["H", "2i", 0.3637, 0.9661, 0.2788], ["H", "2i", 0.4487, 0.1417, 0.9352], ["H", "2i", 0.4509, 0.6148, 0.408]], "relaxed_in": "r²SCAN+rVV10", "starting_structure": "a measured one from the Crystallography Open Database"}, "values": {"magnetic_order": "ferromagnetic", "kind_of_order_is_decided_in_this_method": false, "net_moment_μB_per_formula_unit": 1.0, "magnetisation_T": 0.019, "site_moments_μB": {"Cu": 0.66, "N4": 0.05, "N5": 0.06}}, "ground_state": {"method": "r²SCAN+rVV10", "program": "dft", "energy_above_hull_meV_per_atom": 371}, "notes_on_the_results": {"notes": ["The lowest orders that were compared lie within 1 meV per magnetic atom of each other, so in this method the crystal would order only below about 10 K, if at all, unless other pairs of spins couple more strongly.", "The magnetic order is undecided, since the lowest states are too close to rank with confidence. One of them has opposed spins and no net moment, and the values are for another.", "This is the lowest state found from 13 collinear starts. With the full k-points, and relaxed only where that promised a gain, the best other state, in which the share of Cu–Cu pairs that are opposed is all at 6.67 Å, all at 9.22 Å and none at 10.65 Å, lies within 0.1 meV per Cu of it."]}}